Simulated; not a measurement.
{"formula": "Cs2RbVF6", "space_group": "R-3m", "property": "Bader charges", "method": {"name": "r²SCAN+U (U = 1 eV on V), with Bader's analysis of the density", "program": "our DFT code", "known_error": "In our tests on over 100 crystals, our DFT code's and VASP's mean charges of an element differed by 0.01 e in the median, and by about 0.3 e at most, in perchlorates, where our DFT code's match a calculation with all the electrons."}, "notes": ["A Bader charge is not an oxidation state: in a salt it's usually smaller, and in an alloy it also counts how the atoms share the space.", "Our own script averages the atoms' charges, and gives any maximum of the density on a bond between two like atoms of a non-metal or metalloid to those atoms.", "The remaining notes are on the crystal's structure and ground state.", "In our tests on five chlorides and bromides, the gap in r²SCAN with a U was up to 1.5 eV too narrow. We have tested no fluoride, whose gap may be several eV too narrow.", "r²SCAN+U can choose the wrong magnetic order, or give one to a crystal that really has none.", "With a U, an order of the d orbitals can distort a crystal far more than it really does."], "caution": "The crystal's structure or ground state is in some doubt; see the notes after the results.", "structure": {"cell": {"a": 6.51, "c": 16.074}, "sites": [["Cs", "6c", 0, 0, 0.2489], ["Rb", "3a", 0, 0, 0], ["V", "3b", 0, 0, 0.5], ["F", "18h", 0.141, 0.859, 0.5701]], "relaxed_in": "r²SCAN+U (U = 1 eV on V)", "starting_structure": "a calculated one from the Alexandria database"}, "values": {"mean_charges_e": {"Cs": 0.92, "Rb": 0.9, "V": 2.11, "F": -0.81}, "mean_basin_volumes_Å3": {"Cs": 35.4, "Rb": 23.3, "V": 7.7, "F": 15.8}}, "ground_state": {"method": "r²SCAN+U", "program": "our DFT code", "energy_above_hull_meV_per_atom": 0, "magnetic_order": "ferromagnetic", "kind_of_order_is_decided_in_this_method": false}, "notes_on_the_results": {"notes": ["The remaining notes are on the crystal's structure and ground state.", "The crystal's structure is within 0.1 Å of space group Fm-3m.", "The crystal's relaxation began in space group R-3 with 10 atoms in the primitive cell, and ended within 0.03 Å of the higher symmetry of space group R-3m.", "The magnetic order is undecided, since the lowest states are too close to rank with confidence."]}, "run_times": {"this_property": ["Our DFT code, r²SCAN+U single point with Bader charges (10 atoms, 6×6×6 k-mesh, spin-polarised): 29 s on 16 vCPUs (AMD EPYC)."]}}